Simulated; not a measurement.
{"film": "amorphous In–Ga–Zn oxide (In:Ga:Zn = 2:1:1)", "defect": "two H in an oxygen vacancy", "series": "Pairs of H in oxygen vacancies in amorphous In–Ga–Zn oxide (In:Ga:Zn = 2:1:1), from site to site", "method": "Plane-wave PAW DFT in our DFT code, at the one k-point (¼, ¼, ¼) and at the film's own fixed lattice. r²SCAN found the structures, with the middle of a smooth cutoff at 330 eV in the searches and then at 540 eV. HSE06, DD-PBE0 and HISS are single points at those structures, at 510 eV. DD-PBE0 has 1/ε∞ = 0.267 of exact exchange, by the film's calculated ε∞, and HISS is a double range-separated hybrid. An even number of electrons was relaxed without spin, and then tested for a lower magnetic state in r²SCAN, but in the hybrids only at saddles with a narrow gap. \"HSE06, relaxed\" is no single point, but has each structure converged again in HSE06. At each charge DFT relaxed starting structures about the site, and for a full shell that stayed there a learned potential proposed more. The lowest form at the site was taken, which needn't be the lowest in the cell. Where hops were searched, it then settled, step by step, into any lower minimum that it reaches with its electrons kept, either over less than 0.2 eV or, if that minimum is no hop away, by a way no higher than its lowest hop. Values are for the settled form unless they say otherwise. At charge 0 only forms with both H on metals were searched, and others may lie lower. At +2, which was searched less widely, the pair is H₂, or one H on metal with a hydroxyl near it. A formation energy has the Fermi level at the conduction edge, counts O from ½O₂ and H from ½H₂ at rest, and has Kumagai and Oba's correction for a charge's images. A level (q/q′) is the Fermi level at which those charges tie. Levels are counted from the same method's conduction edge in the perfect cell, with its atoms at rest, so a negative one is in the gap and a positive one in the band. That edge is at Γ, from a 2×2×2 mesh. Electrons that spread over more than a quarter of the atoms are the band's, and give no value. Atoms' shares and charges, lengths and harmonic wavenumbers are r²SCAN's. A free energy adds the ideal gas and three modes for each atom that comes or goes, and no other change in the film's vibrations or edges. To see whether the glass itself had relaxed, each full shell's form was undone, with any missing O put back in the best of up to 25 holes. A form one hop away wasn't, and may include such a gain. It's the end of one of the lowest few hops, and others may end lower. In, Ga and Zn count as bonded to O within 2.65, 2.35 and 2.5 Å, and to H within 2.45, 2.2 and 2.25. A bond to O is broken or made if it passes that by 0.15 Å on both sides. Coordinates are in Å from the O, the vacant site, the H or the middle of two H.", "film's_making": "The film is modelled by 8 cubic, periodic and stoichiometric cells of 171 atoms, with no surface and no hydrogen of their own. A learned potential cooled each from a melt, at 10 K/ps from 1,900 to 700 K, at no pressure. r²SCAN relaxed the cells to zero pressure, though a cube keeps a shear stress of about 1 GPa, and aged them: it put a vacancy (neutral, and +2) or a proton at each O, or a hydride beside each metal atom, relaxed, undid that and relaxed again, and kept any form that was over 0.04 eV lower with no O–O or metal–metal bond. A wider search can still find lower ones. A sputtered or ALD film isn't made so, and its structure may differ.", "known_errors": "At 34 sites r²SCAN's search was repeated with twice the effort and another seed. Of their 60 forms, 49 kept their energy within 0.05 eV. Seven came out lower, by up to 0.4 eV (about 30% of r²SCAN's gap), and four higher, by up to 0.75. Forms in five compositions were relaxed again in cells eight times as large, in r²SCAN at the lower cutoff and with no new search. Some bare vacancies then gave their electrons to the band, and fell by 0.4 to 1.5 eV (30% of r²SCAN's gap or more), so the small cell can hold forms that a film wouldn't. They were all three neutral ones whose filled level lay within 0.3 eV of the conduction edge, three of 13 from there to 0.7, and seven of nine at +1 within 0.6, but none of 13 deeper forms. With electrons kept at the defect, 39 levels moved by 0.05 eV (root mean square; 4% of that gap), and 81 formation energies by 0.06, but 20 others, in which more than five atoms move over 0.5 Å, by 0.18 (15%). At the same structures, 16 r²SCAN levels differed in VASP by 0.04 eV, and 40 formation energies by 0.07 (root mean squares; 3 and 5% of the gap). From each method's conduction edge, 29 levels lay on average 0.57 eV higher in r²SCAN than in the RPA with G₀W₀'s edge, and 0.40 higher in HSE06 (19 and 14% of G₀W₀'s gap). DD-PBE0's and HISS's differed from the RPA's by 2 and 5% of it (root mean squares), though their gaps are 17% wider.", "lab_check": "We found no measured thermodynamic level or formation energy of this defect in an amorphous film, so those and their trends with composition are unchecked. HSE06's gap of amorphous InGaZnO₄ is 21% under measured ones, and DD-PBE0's and HISS's are 8 to 9% over.", "cell": {"atoms": "In36 Ga18 Zn18 O99", "side_Å": 13.0, "film's_density_g/cm³": 6.1}, "site": "cell 4, site 132 (InGaZn2), an O that was chosen at random, apart from its cell's others", "that_O_in_the_perfect_film": {"its_metals_(and_how_many_O_each_has)": "Ga at 1.87 Å (4 O), Zn at 2.00 Å (4 O), In at 2.06 Å (5 O), Zn at 2.09 Å (5 O)", "Bader_charge_e": -1.3, "electron's_potential_energy_over_the_mean_at_O_eV": -0.34, "atoms_within_3.5_Å_xyz": "O 0.00 0.00 0.00; Ga -0.61 -1.77 0.09; Zn -0.63 1.13 1.53; In 1.80 0.24 -0.97; Zn -1.38 0.94 -1.27; O 0.50 -2.11 1.49; O 0.34 1.13 -2.38; O -2.36 1.20 0.46; O -2.11 -0.89 -1.80; O -2.22 -1.73 0.96; O 0.77 2.30 2.22; O -0.42 -3.00 -1.30; O 2.41 2.20 -0.77; O 3.31 -0.58 0.42; O -1.11 0.13 3.23"}, "cell's_gap_eV": {"r²SCAN": 1.24, "HSE06": 2.34, "DD-PBE0": 3.2, "HISS": 3.27, "HSE06, relaxed": 2.38}, "calculated_static_permittivity_in_the_correction": 13.8, "charges": [{"charge": "+2", "starting_structures": "31, of which 1 went to another place or bonding", "hydrogen_is": "one H on metal and a hydroxyl", "hydrogen": [{"nearest_O_Å": 2.483, "its_metals": "Zn at 1.72 Å (3 O), In at 1.80 Å (4 O)", "other_H_Å": 3.466, "Bader_charge_e": -0.43}, {"nearest_O_Å": 1.007, "next_O_Å": 1.68, "between_those_O_Å": 2.62, "nearest_O's_metals": "Ga at 1.87 Å (4 O), In at 2.15 Å (4 O)", "other_H_Å": 3.466, "Bader_charge_e": 0.63}], "from_the_chosen_site_Å": 1.48, "film's_change": {"furthest_move": "O by 1.19 Å", "move_over_0.5_Å": "7 O, 1 Ga and 1 Zn", "bonds_broken": "3 In–O, 1 Ga–O and 1 Zn–O", "bonds_made": "3 In–O, 3 Ga–O and 1 Zn–O"}, "atoms_within_3.5_Å_xyz": "In 0.57 1.14 -0.50; H -0.70 1.40 0.75; H 0.70 -1.40 -0.75; O 0.53 -0.75 -1.50; O -0.58 -0.99 1.41; O 2.31 0.30 0.45; Ga -2.07 -1.17 0.32; O -2.48 -0.04 -1.13; In 1.48 -0.93 2.10; O 1.69 -2.24 0.32; O -0.73 2.04 -1.99; Zn -2.39 1.93 -0.90; O -1.70 -2.52 -1.14; Zn -1.55 2.29 1.94; O 1.45 3.05 -0.49; Ga 3.13 -1.31 -0.47; Ga -2.04 -1.25 -2.50", "H's_wavenumbers_cm⁻¹": [2932, 1779, 1309, 952, 690, 575], "formation_energy_eV": {"r²SCAN": 2.26, "HSE06": 2.58, "DD-PBE0": 3.33, "HISS": 3.64, "HSE06, relaxed": 2.68}, "of_which_the_images'_correction_in_r²SCAN_eV": 0.37, "to_add_for_a_free_energy_eV": {"note": "Those two gases can't be in equilibrium together. In H₂, water sets a far lower potential for O, which wasn't calculated."}}, {"charge": "+1", "starting_structures": "2, of which 1 gave electrons to the conduction band", "hydrogen_is": "two H on metals", "hydrogen": [{"nearest_O_Å": 2.533, "its_metals": "Zn at 1.67 Å (4 O), In at 1.94 Å (4 O)", "other_H_Å": 2.114, "Bader_charge_e": -0.3}, {"nearest_O_Å": 2.447, "its_metals": "Ga at 1.74 Å (4 O), In at 1.89 Å (4 O)", "other_H_Å": 2.114, "Bader_charge_e": -0.36}], "from_the_chosen_site_Å": 0.27, "film's_change": {"furthest_move": "O by 0.63 Å", "move_over_0.5_Å": "1 O", "bonds_broken": "1 Zn–O", "bonds_made": "1 Ga–O"}, "formation_energy_eV": {"r²SCAN": 5.01, "HSE06": 5.49, "DD-PBE0": 5.93, "HISS": 6.38}, "of_which_the_images'_correction_in_r²SCAN_eV": 0.07}, {"charge": "0", "starting_structures": "38", "hydrogen_is": "two H on metals", "hydrogen": [{"nearest_O_Å": 2.606, "its_metals": "Zn at 1.66 Å (4 O), In at 1.84 Å (4 O)", "other_H_Å": 2.399, "Bader_charge_e": -0.45}, {"nearest_O_Å": 2.44, "its_metals": "Ga at 1.57 Å (3 O), In at 2.00 Å (4 O)", "other_H_Å": 2.399, "Bader_charge_e": -0.46}], "from_the_chosen_site_Å": 0.52, "film's_change": {"furthest_move": "O by 0.50 Å", "bonds_made": "1 Ga–O"}, "atoms_within_3.5_Å_xyz": "H 0.22 0.82 0.85; H -0.22 -0.82 -0.85; In 1.33 0.42 -0.57; Ga -0.96 -1.69 0.22; O -0.15 1.34 -1.98; O 0.12 -1.78 1.67; Zn -1.86 1.27 -1.06; Zn -0.93 1.53 1.81; O -2.49 -1.30 1.13; O 2.26 -0.95 -1.78; O -2.59 1.49 0.68; O -2.54 -0.61 -1.60; O 2.97 -0.37 0.70; O 2.10 2.39 -0.54; O -1.14 -3.11 -1.05; In 2.15 -1.68 2.17", "H's_wavenumbers_cm⁻¹": [1959, 1796, 1046, 722, 592, 526], "formation_energy_eV": {"r²SCAN": 3.82, "HSE06": 3.77, "DD-PBE0": 3.79, "HISS": 4.05, "HSE06, relaxed": 3.77}, "to_add_for_a_free_energy_eV": {"for its H, against 0.05 bar of H₂": {"100 °C": 0.64, "250 °C": 0.88}, "note": "Those two gases can't be in equilibrium together. In H₂, water sets a far lower potential for O, which wasn't calculated."}}], "level_(+2/0)_from_the_conduction_edge_eV": {"r²SCAN": 0.78, "HSE06": 0.6, "DD-PBE0": 0.23, "HISS": 0.2, "HSE06, relaxed": 0.54}, "stable_charge_at_the_conduction_edge,_before_any_hop": {"r²SCAN": "+2", "HSE06": "+2", "DD-PBE0": "+2", "HISS": "+2", "HSE06, relaxed": "+2"}, "those_methods_agree_on_it": true, "notes": ["At charge +1, in relaxed HSE06, the electrons lie in the conduction band, so there is no value.", "At charge +1, the program warns of gap_may_close in relaxed HSE06.", "At charge +1, relaxing in HSE06 led to another structure, with a move of 2.1 Å, so that has no value."], "note_on_the_runs": "A run of rough relaxations has up to four, with the time of all and the steps of the longest.", "run_times": ["rough r²SCAN relaxations of a search, in our DFT code, 29 runs (171 to 172 atoms): 51 to 698 s each on 8 vCPUs (AMD EPYC, Intel Xeon).", "relaxations with a learned potential, and not DFT, 2 runs (172 atoms): 5 to 7 s each on one shared H100.", "r²SCAN relaxation and single point, in our DFT code, 3 runs (172 atoms): 196 to 538 s each on 8 vCPUs (AMD EPYC).", "single points in HSE06, DD-PBE0, HISS, with the search for lower states, in our DFT code, 4 runs (171 to 172 atoms): 39 to 218 s each on one H200.", "HSE06 relaxation and single point, in our DFT code, 4 runs (171 to 172 atoms): 27 to 90 s each on one H200.", "r²SCAN force constants by finite differences, in our DFT code, 3 runs (171 to 172 atoms): 241 to 615 s each on 8 vCPUs (AMD EPYC).", "the molecule O₂ in each method, in our DFT code (2 atoms): 291 s on 8 vCPUs (AMD EPYC).", "the molecule H₂ in each method, in our DFT code (2 atoms): 179 s on 8 vCPUs (AMD EPYC).", "r²SCAN relaxation and single point, in our DFT code (171 atoms): 14 s on one H200.", "single points in r²SCAN, HSE06, DD-PBE0, HISS, with the search for lower states, in our DFT code (171 atoms): 123 s on one H200.", "single points in HSE06, with the search for lower states, in our DFT code (171 atoms): 37 s on one H200."]}